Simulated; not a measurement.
{"formula": "ScNi2Si2", "space_group": "I4/mmm", "property": "surface energy and work function", "of": {"face": "(1 0 1)", "termination": "half a plane of Sc, with Ni at 0.88 Å beneath it as cut"}, "method": {"name": "r²SCAN on a slab", "program": "dft", "known_error": "In our r²SCAN tests, work functions were 0.2 eV too low on average and up to 0.7 (37 faces of 16 crystals), and five elements' mean surface energies within 21% of measurement; compounds' are untested."}, "notes": ["The slab has no spin, so any moment that Ni would take up at the face is left out.", "The surface stress is rough: in our test on one face of a metal, it went from 0.8 to 1.9 N/m with the mesh and the thickness.", "The cut leaves half of one plane on each side, and a face that ends in a whole plane can have very different values.", "The cut breaks 20.6 Sc–Ni (3.05 Å), 20.6 Sc–Si (2.92 Å), 10.3 Ni–Ni (2.68 Å) and 10.3 Ni–Si (2.26 Å) bonds per nm², for the two new faces together.", "The slab is bare and stoichiometric. A learned potential (PET-OMat) chose its cut and starting positions, from which r²SCAN relaxed it. A reconstruction may have been missed, and no other thickness was tried."], "structure": {"cell": {"a": 3.794, "c": 9.527}, "sites": [["Sc", "2a", 0, 0, 0], ["Ni", "4d", 0, 0.5, 0.25], ["Si", "4e", 0, 0, 0.3782]], "relaxed_in": "r²SCAN", "starting_structure": "a calculated one from the Materials Project", "slab": {"atoms": 40, "thickness_A": 14.1, "surface_cell": {"a": 3.79, "b": 10.26, "gamma": 90.0}}}, "values": {"surface_energy_J_per_m2": 1.98, "work_function_eV": 3.78, "tensile_surface_stress_averaged_over_directions_N_per_m": 0.4, "outer_atoms_move_out_from_slab_middle_A": {"Sc": -0.39}}, "ground_state": {"method": "r²SCAN", "program": "dft", "energy_above_hull_meV_per_atom": 0, "magnetic_order": "none"}, "notes_on_the_results": {"notes": ["Another cut of this face gives 2.02 J/m², as the mean of its two sides."]}, "run_times": {"this_property": ["The learned potential PET-OMat, first guess at the structure, which DFT may not use (5 atoms): 9 s on 4 vCPUs (Intel Xeon).", "The learned potential PET-OMat, screening and relaxations of candidate slabs, 3 runs (at most 112 atoms): from 23 s (1 face) to 2.6 min (13 faces) on 16 vCPUs, summing to 3.6 min.", "r²SCAN relaxation in a fixed cell, 5 runs (cell with vacuum): from 14 s (15 atoms, 100 k-points, 4 steps) to 68 s (30 atoms, 50 k-points, 4 steps) on 16 vCPUs, summing to 3.3 min.", "r²SCAN single point, 6 runs: from 21 s (10 atoms, 1,710 k-points) to 59 s (40 atoms, 90 k-points, cell with vacuum) on 16 vCPUs (AMD EPYC), summing to 4.5 min.", "r²SCAN single point, 4 runs: from 37 s (15 atoms, 225 k-points, cell with vacuum) to 71 s (5 atoms, 3,240 k-points) on 4 vCPUs (AMD EPYC), summing to 3.3 min.", "Together these used 3.3 vCPU-hours.", "These runs were for 5 cuts of its faces together."]}}